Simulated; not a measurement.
{"formula": "SnSb2Se5", "space_group": "P1", "property": "band gap", "method": {"name": "HSE06, without phonons or spin–orbit coupling, but for the values that name the coupling", "program": "dft", "known_error": "In our tests on 150 semiconductors to which it gave 1 to 4 eV, HSE06 missed the measured gap by 0.3 eV on average, and was up to about 1 eV too narrow in ionic ones."}, "notes": ["HSE06's band edges were sought on its k-mesh, at points where the ground state's bands lie at or near their edges, and where its own levels pointed to a narrower gap. So a place that symmetry doesn't fix is usually taken from those bands, and is only rough.", "The change that spin–orbit coupling makes to the gap is from HSE06 made self-consistent with it.", "In our tests on 16 gaps under 4 eV, HSE06 with the coupling was 0.2 eV narrower than measured on average, and it can be 1 eV narrower in an ionic crystal.", "Coordinates of k are in the reciprocal axes of the conventional cell."], "structure": {"cell": {"a": 6.834, "b": 6.534, "c": 7.131, "alpha": 118.77, "beta": 90.09, "gamma": 105.48}, "sites": [["Sn", "1a", 0, 0, 0], ["Sb", "1a", 0.1141, 0.8046, 0.3831], ["Sb", "1a", 0.4956, 0.9847, 0.8125], ["Se", "1a", 0.3415, 0.2327, 0.6982], ["Se", "1a", 0.3703, 0.1663, 0.1869], ["Se", "1a", 0.8129, 0.9282, 0.2848], ["Se", "1a", 0.8602, 0.2983, 0.9513], ["Se", "1a", 0.9429, 0.621, 0.6249]], "relaxed_in": "r²SCAN+rVV10", "starting_structure": "a calculated one from the Alexandria database"}, "values": {"band_gap_eV": 2.07, "gap_type": "indirect", "valence_top_at": "Γ", "conduction_bottom_at": "near k = (0.43, −0.65, 0.27)", "least_direct_gap_eV": 2.24, "least_direct_gap_at": "Γ", "band_gap_with_spin_orbit_eV": 1.98, "least_direct_gap_with_spin_orbit_eV": 2.2}, "ground_state": {"method": "r²SCAN+rVV10", "program": "dft", "energy_above_hull_meV_per_atom": 107, "band_gap_eV": 1.53, "band_gap_with_spin_orbit_eV": 1.46, "magnetic_order": "none"}, "run_times": {"this_property": ["HSE06 single point with band energies, 2 runs (8 atoms): 13 s (18 k-points, bands at 1 k-point) and 40 s (48 k-points, bands at 8 k-points) on 16 vCPUs (AMD EPYC).", "HSE06+SOC single point with band energies (8 atoms, 18 k-points, bands at 1 k-point): 85 s on 16 vCPUs (AMD EPYC).", "Together these used 37 vCPU-minutes."]}}